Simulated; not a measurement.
{"formula": "BaGe6N8", "space_group": "Imm2", "property": "refractive index and optical absorption", "method": {"name": "r²SCAN by independent particles, moved to HSE06's gap, without excitons, local fields, phonons or spin–orbit coupling", "program": "dft", "known_error": "In our tests on 54 crystals with direct gaps over 1.2 eV, it missed the refractive index measured below the gap by 3% on average, while Abbe numbers were about a quarter too high, and absorption near the edge was often only half the measured."}, "notes": ["Coordinates of k are in the reciprocal axes of the conventional cell.", "The remaining notes are on the crystal's structure and ground state.", "The gap in r²SCAN is typically 20 to 30% too narrow, by our tests."], "values": {"refractive_index_at_long_wavelengths": 2.19, "electronic_permittivity": 4.79, "refractive_index_at_589_nm": 2.25, "refractive_index_at_589_nm_by_polarisation": {"along a": 2.24, "along b": 2.28, "along c": 2.23}, "birefringence_at_long_wavelengths": 0.039, "birefringence_at_589_nm": 0.05, "abbe_number": 27, "onset_of_direct_absorption_at_1_per_μm_eV": 4.61, "onset_above_band_gap_eV": 0.42, "onset_of_direct_absorption_at_10_per_μm_eV": 4.72, "direct_absorption_at_589_nm_per_μm": 0, "efficiency_of_an_ideal_solar_cell_0.5_μm_thick_by_direct_absorption_percent": 0.0}, "structure": {"cell": {"a": 8.325, "b": 9.773, "c": 5.105}, "sites": [["Ba", "2a", 0, 0, 0], ["Ge", "4d", 0, 0.3748, 0.4695], ["Ge", "8e", 0.2038, 0.3406, 0.9787], ["N", "4c", 0.2018, 0, 0.5572], ["N", "4d", 0, 0.3113, 0.1279], ["N", "8e", 0.185, 0.3061, 0.622]], "relaxed_in": "r²SCAN", "starting_structure": "a guess, made by putting other elements into another crystal's structure, and relaxing or resizing it with learned potentials"}, "ground_state": {"method": "r²SCAN", "program": "dft", "energy_above_hull_meV_per_atom": 0, "magnetic_order": "none"}, "notes_on_the_results": {"notes": ["Every transition is moved up by 0.81 eV, which makes the least direct gap 4.56 eV, as in HSE06. The band gap in HSE06 is 4.19 eV, and without phonons nothing is absorbed between the two.", "The transition across r²SCAN's least direct gap, at a point near k = (0, 1, 0.3), is weak: its Kane energy 2|p|²/m is 0.26 eV, as a mean over polarisations (0.77 along a, 0.00 along b and 0.00 along c). The first transition at that point whose mean Kane energy is 1 eV or more lies 1.00 eV higher.", "Some polarisation reaches 1 per μm at 4.57 eV, and at 4.67 eV all of them do, a spread of 0.10 eV. By axis, it is first reached at 4.57 eV along a, 4.67 eV along b and 4.63 eV along c.", "Up to 12 eV, the mean ε₂, smoothed, has peaks of 5.8 at 6.8 eV and 6.3 at 9.0 eV.", "The onsets share the error of HSE06's gap. In our tests on crystals other than halides to which it gave 4 to 6 eV, HSE06 missed 14 measured band gaps by 0.4 eV on average, nearly always too narrow, and 28 edges of absorption by as much, either way."]}, "run_times": {"this_property": ["HSE06 single point with band energies (15 atoms, 32 k-points, bands at 5 k-points): 43 s on 16 vCPUs (AMD EPYC).", "r²SCAN single point with independent-particle optics, 2 runs (15 atoms, 96 k-points): 28 s (1 k-point for the optics, 32 empty bands) and 8.3 min (50 empty bands) on 4 vCPUs (AMD EPYC).", "Together these used 47 vCPU-minutes."]}}